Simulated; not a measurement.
{"formula": "Fe3Al2Ge", "space_group": "P6_3/mmc", "property": "optical response and colour of a metal", "method": {"name": "r²SCAN", "program": "dft", "known_error": "In our tests on 21 metals, its reflectance near 633 nm missed the measured one by 4 percentage points in the median, but by 19 to 28 in copper, TiN and AuAl₂, and in an earlier test by 38 in VN."}, "notes": ["The spectrum is that of independent particles, without local fields or spin–orbit coupling. The free electrons' damping isn't calculated, but taken as 0.1 eV. The transitions between bands are smeared by 0.1 eV, and their lifetimes, which would smooth peaks and dips, are left out.", "A reflectance is a flat surface's at normal incidence, and the colour is that of its mirror reflection in daylight. They and ε are means over polarisations. The film is free-standing and has that mean ε, and the sunlight is AM1.5G. The sphere is far smaller than the wavelength, and a value for a range is a mean over photon energy. The dip is the lowest clear local minimum from 390 to 750 nm, and its place is only rough.", "These are the figures of the magnetic order that is given, and can change much with that order. The plasma energy and colour can be far off if the moments are false.", "The lowest plasmon is taken as the first energy at which ε₁ rises through zero with an ε₂ under 2, or under 5 if that zero is sharp. The strongest peak of energy loss can lie far higher. Over 8 eV ε₁ often grazes zero, so the plasmon can be many eV wide, and another zero could have counted. Its energy hasn't been tested against measurement.", "The remaining notes are on the crystal's structure and ground state.", "r²SCAN puts the magnetic metals Cr, Fe and Co too low in energy beside many of their compounds, so one that has been made can seem unstable, most of all where that element is among its competing phases.", "r²SCAN can give a metal moments that are too large, or that the real one lacks, and can choose the wrong order."], "structure": {"cell": {"a": 4.905, "c": 7.535}, "sites": [["Fe", "6h", 0.1727, 0.3454, 0.25], ["Al", "4f", "1/3", "2/3", 0.5646], ["Ge", "2a", 0, 0, 0]], "relaxed_in": "r²SCAN", "starting_structure": "a calculated one from the Alexandria database"}, "values": {"unscreened_plasma_energy_of_free_electrons_eV": 2.22, "polarisation_of_plasmon_and_onset": "none, as they are those of the mean ε", "lowest_plasmon_eV": 19.03, "interband_onset_eV": null, "reflectance_percent": {"450 nm": 53, "550 nm": 52, "633 nm": 49, "650 nm": 49}, "permittivity_at_633_nm": {"ε1": 11, "ε2": 21}, "dip_in_reflectance": {"wavelength_nm": 650, "reflectance_percent": 49}, "interband_ε2": {"0.5 eV": 41, "0.75 eV": 33, "1 eV": 30, "1.25 eV": 30, "1.5 eV": 24, "2 eV": 21, "3 eV": 18, "5 eV": 15}, "colour_CIELAB": {"L*": 77, "a*": -2, "b*": -1, "C*": 2}, "sunlight_absorbed_by_an_opaque_piece_percent": 47, "daylight_through_a_10_nm_film_percent": 19, "width_of_hyperbolic_range_eV": 0.0, "absorption_of_a_small_sphere_in_water_um2_per_um3": {"400 to 700 nm": 10, "700 to 1350 nm": 4.3}, "mean_interband_ε2_from_800_to_2500_nm": 30}, "ground_state": {"method": "r²SCAN", "program": "dft", "energy_above_hull_meV_per_atom": 52, "magnetic_order": "antiferromagnetic"}, "notes_on_the_results": {"notes": ["The free electrons' plasma energy is 2.22 eV (2.2 across c and 2.3 along c). The mean ε₁ first rises through zero at 0.27 eV, but with an ε₂ of 82 that is too damped to count as a plasmon. The lowest zero that is sharp, or has little loss, is the plasmon at 19.03 eV.", "The mean ε₂ of the transitions between bands is already over 1 at 0.3 eV, the lowest energy that is looked at, so no onset is given. A clear window, in which it stays under 1 just above the plasmon, is looked for only where the plasmon lies under 5 eV.", "At 633 nm, by axis, ε is 11 + 16i across c and 9.0 + 30i along c. Depending on the polarisation, it reflects 45% across c and 57% along c, a contrast of 11 points by the unrounded values.", "The absorption of a small sphere of it in water has no strong, clear peak between 0.5 and 5 eV, but rises to 36 μm² per μm³ by 5 eV. The sphere's plasmon needs ε₁ near −3.5 and a small ε₂.", "From 2.63 eV to 3.81 eV, ε₁ is negative for one polarisation and positive for another, and that is the widest of several such stretches. But to count as hyperbolic it has to be larger in size than ε₂ in both, and no such range is 0.05 eV wide. Within that stretch it comes nearest at 3.33 eV, where ε is 4.8 + 15i across c and −4.2 + 13i along c."]}, "run_times": {"this_property": ["r²SCAN single point with independent-particle optics (12 atoms, 700 k-points, 80 empty bands, spin-polarised): 22 min on 16 vCPUs (AMD EPYC)."]}}